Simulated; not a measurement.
{"formula": "Ca3Mg4Pt4", "space_group": "Immm", "property": "relaxed structure and formation energy", "method": {"name": "r²SCAN", "program": "our DFT code", "known_error": "On alloys and other crystals with few anions or none in our tests, it missed measured formation enthalpies by 0.05 eV per atom and volumes by 1.5% on average. Its competing phases and elements may have used any of our builds. Put on one zero, their energies agreed within 0.13 meV per atom in nine of ten, but about one magnetic run in fifty ended in another state."}, "notes": ["A learned potential took the relaxation's first steps, and DFT finished it. No distortion of lower symmetry was looked for, except any that an order of spins or orbitals brings, so the crystal may be unstable against one.", "The values with spin–orbit coupling rest on a further run, with no atom moved. All the others leave it out. In our tests on six compounds, our DFT code and VASP differed by 0.01 eV per atom on average in the coupling's effect on the formation energy.", "The hull is built from a list of measured and predicted phases of these elements, in the same method. Most of those were relaxed by a learned potential and then loosely by DFT, which in a few left the potential's cell as it was.", "In our tests the cohesive energies of 22 transition metals missed by 0.4 eV per atom on average, and a compound carries its elements' errors in proportion.", "The states at the Fermi level are averaged over about 0.1 eV.", "A label such as Ca1 counts that element's sites, in the structure's order.", "The formation energy is relative to fcc Ca, hcp Mg and fcc Pt.", "Our list of phases has no other structure of this formula, so none was compared."], "structure": {"cell": {"a": 4.213, "b": 7.729, "c": 14.264}, "sites": [["Ca", "2a", 0, 0, 0], ["Ca", "4j", 0.5, 0, 0.383], ["Mg", "8l", 0, 0.3055, 0.3269], ["Pt", "4h", 0, 0.178, 0.5], ["Pt", "4i", 0, 0, 0.2257]], "relaxed_in": "r²SCAN", "before_relaxation": {"source": "a calculated one from the Alexandria database", "space_group": "Immm", "cell": {"a": 4.204, "b": 7.826, "c": 14.394}, "sites": [["Ca", "2a", 0, 0, 0], ["Ca", "4j", 0.5, 0, 0.3833], ["Mg", "8l", 0, 0.3055, 0.327], ["Pt", "4h", 0, 0.18, 0.5], ["Pt", "4i", 0, 0, 0.2263]]}}, "values": {"formation_energy_eV_per_atom": -0.834, "energy_above_hull_meV_per_atom": 45, "cohesive_energy_eV_per_atom": 4.09, "band_gap_eV": 0.0, "states_at_fermi_level_per_eV_per_atom": 0.34, "unenhanced_sommerfeld_coefficient_mJ_per_K2_per_mol_of_atoms": 0.79, "density_g_per_cm3": 7.14, "volume_Å3_per_atom": 21.11, "magnetic_order": "none", "formation_energy_with_spin_orbit_eV_per_atom": -0.796, "band_gap_with_spin_orbit_eV": 0.0, "states_at_fermi_level_with_spin_orbit_per_eV_per_atom": 0.33, "dimensions_of_bonding": 3, "is_polar": false, "nearest_neighbours_Å": {"Mg–Pt": 2.66, "Ca–Pt": 3.02}, "neighbours": {"Ca1": "6 Pt (2 at 3.22 and 4 at 3.26 Å) and 8 Mg at 3.58 Å", "Ca2": "6 Pt (4 at 3.02 and 2 at 3.08 Å), 6 Mg (4 at 3.26 and 2 at 3.35 Å) and 1 Ca at 3.34 Å", "Mg": "4 Pt (1 at 2.66, 2 at 2.69 and 1 at 2.77 Å), 3 Mg (1 at 3.01 and 2 at 3.16 Å) and 5 Ca (2 at 3.26, 1 at 3.35 and 2 at 3.58 Å)", "Pt1": "2 Mg at 2.66 Å, 1 Pt at 2.75 Å and 6 Ca (4 at 3.02 and 2 at 3.26 Å)", "Pt2": "6 Mg (4 at 2.69 and 2 at 2.77 Å) and 3 Ca (2 at 3.08 and 1 at 3.22 Å)"}, "lowest_mixture_of_other_formulas": [{"formula": "CaMgPt", "space_group": "Pnma", "share_of_atoms": 0.818, "formation_energy_eV_per_atom": -0.872, "structure_is_by_analogy": true}, {"formula": "MgPt", "space_group": "P4/mmm", "share_of_atoms": 0.182, "formation_energy_eV_per_atom": -0.912, "structure_is_by_analogy": true}], "energy_above_that_mixture_meV_per_atom": 45}, "notes_on_the_results": {"notes": ["No lower state came from starting with parallel spins."]}, "run_times": {"relaxation_and_ground_state": ["The learned potential PET-MAD, first guess at the structure, which DFT may not use (11 atoms): 13 s on 4 vCPUs (AMD EPYC).", "Our DFT code, r²SCAN single point, 4 runs (11 atoms): from 13 s (135 k-points, light settings) to 25 s (135 k-points, spin-polarised, light settings) on 4 vCPUs (AMD EPYC), summing to 77 s.", "Our DFT code, r²SCAN single point (11 atoms, 432 k-points): 7 s on 16 vCPUs (AMD EPYC).", "Our DFT code, r²SCAN relaxation (11 atoms, 192 k-points, 4 steps): 11 s on 16 vCPUs (AMD EPYC).", "Our DFT code, r²SCAN single point with band energies (11 atoms, 192 k-points, bands at 171 k-points): 21 s on 16 vCPUs (AMD EPYC).", "Our DFT code, r²SCAN single point with density of states (11 atoms, 80 k-points, 640-point k-mesh for the density of states): 11 s on 16 vCPUs (AMD EPYC).", "Our DFT code, r²SCAN+SOC single point with density of states (11 atoms, 80 k-points, 640-point k-mesh for the density of states): 30 s on 16 vCPUs (AMD EPYC).", "Together these used 27 vCPU-minutes."]}}